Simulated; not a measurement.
{"formula": "La2Cu3Si3", "space_group": "Amm2", "property": "electric field gradients and quadrupole couplings", "method": {"name": "r²SCAN", "program": "dft", "known_error": "In our tests on 74 crystals, 83 quadrupole couplings of various elements lay typically 10% from the measured ones, and within 25% four times in five, though small ones can be far off."}, "notes": ["The gradients are for atoms at rest. Vzz is the tensor's principal value of largest size. A coupling is the size of eQVzz/h, for the isotope's tabulated quadrupole moment Q (Stone, IAEA, INDC(NDS)-0833, 2021). A site's number counts its element's sites in the structure's order."], "caution": "Some of these results are doubtful; see the notes after them.", "structure": {"cell": {"a": 4.168, "b": 4.218, "c": 16.996}, "sites": [["La", "2a", 0, 0, 0], ["La", "2b", 0.5, 0, 0.2209], ["Cu", "2a", 0, 0, 0.3614], ["Cu", "2a", 0, 0, 0.644], ["Cu", "2b", 0.5, 0, 0.8606], ["Si", "2a", 0, 0, 0.7857], ["Si", "2b", 0.5, 0, 0.4347], ["Si", "2b", 0.5, 0, 0.5775]], "relaxed_in": "r²SCAN", "starting_structure": "a guess, made by putting other elements into another crystal's structure, and relaxing or resizing it with learned potentials"}, "values": {"sites": {"La1": {"Vzz_1e21_V_per_m2": 3.57, "asymmetry": 0.26, "isotope": "139La", "quadrupole_coupling_size_MHz": 17.8, "highest_NQR_line_MHz": 3.78}, "La2": {"Vzz_1e21_V_per_m2": -5.97, "asymmetry": 0.65, "isotope": "139La", "quadrupole_coupling_size_MHz": 29.7, "highest_NQR_line_MHz": 6.09}, "Cu1": {"Vzz_1e21_V_per_m2": -1.38, "asymmetry": 0.42, "Vzz_axis": "along c", "isotope": "63Cu", "quadrupole_coupling_size_MHz": 7.34, "highest_NQR_line_MHz": 3.78}, "Cu2": {"Vzz_1e21_V_per_m2": 8.21, "asymmetry": 0.03, "Vzz_axis": "along b", "isotope": "63Cu", "quadrupole_coupling_size_MHz": 43.7, "highest_NQR_line_MHz": 21.8}, "Cu3": {"Vzz_1e21_V_per_m2": 1.44, "asymmetry": 1.0, "isotope": "63Cu", "quadrupole_coupling_size_MHz": 7.68, "highest_NQR_line_MHz": 4.43}, "Si1": {"Vzz_1e21_V_per_m2": 0.4, "asymmetry": 0.25}, "Si2": {"Vzz_1e21_V_per_m2": 2.06, "asymmetry": 0.3}, "Si3": {"Vzz_1e21_V_per_m2": 2.1, "asymmetry": 0.26}}}, "ground_state": {"method": "r²SCAN", "program": "dft", "energy_above_hull_meV_per_atom": 3, "magnetic_order": "none"}, "notes_on_the_results": {"notes": ["By Löwdin's projections, Cu1's d orbitals hold 9.68 electrons, and dxy + dx²−y² − (dxz + dyz)/2 − dz² is +0.02, with z along the axis of Vzz; Cu2's d orbitals hold 9.69 electrons, and dxy + dx²−y² − (dxz + dyz)/2 − dz² is −0.05, with z along the axis of Vzz; Cu3's d orbitals hold 9.68 electrons, and dxy + dx²−y² − (dxz + dyz)/2 − dz² is −0.01, with z along the axis of Vzz. These counts move charge from anions to cations, so they compare only between sites with like neighbours, and to about 0.03 electron. A positive imbalance makes Vzz more positive, but uneven p orbitals, which aren't counted, often outweigh it.", "At La1, La2, Si1, Si2 and Si3, a coarser mesh of k-points may change the gradient by up to a quarter, or by 0.04 × 10²¹ V/m² where it is small.", "Where the asymmetry is near 1, Vzz's sign and axis say little."]}, "run_times": {"this_property": ["r²SCAN single point with electric field gradients, 2 runs (8 atoms): 19 s (1,200 k-points) and 30 s (2,700 k-points) on 16 vCPUs (AMD EPYC).", "r²SCAN single point (8 atoms, 576 k-points): 44 s on 4 vCPUs (AMD EPYC).", "Together these used 16 vCPU-minutes."]}}